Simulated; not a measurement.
{"formula": "V0.75Rh0.25O2", "space_group": "Pmma", "property": "random alloy", "of": {"alloy": "V1-xRhxO2", "x": 0.25}, "method": {"name": "r²SCAN+U (U = 1 eV on V) on a special quasirandom cell of 48 atoms, at 0 K and without the entropy of mixing; the gap is HSE06's without spin–orbit coupling, from that cell's highest filled level to its lowest empty one", "program": "The DFT code, and icet 4.0 for the arrangement", "known_error": "In our tests on seven magnetic oxides of Ti or V, HSE06's gap was 0.9 to 2.2 eV wider than the measured one."}, "notes": ["Those differ slightly, which adds to the error of any difference between the runs, and can by itself fail a check.", "The gap is that of one small arrangement, whose outermost levels may lie on a few atoms, so it can differ in a larger cell.", "HSE06 can hold up the moments of an open d shell, and open a false gap in a compound that is really a metal, or make a real gap far too wide.", "r²SCAN+U can choose the wrong magnetic order for an end member, or give one to a crystal that really has none.", "Spin–orbit coupling is left out, though it is strong on Rh, and can change or remove the moments, and with them the order and any gap.", "The cell holds only 4 Rh atoms, so it is a rough stand-in for a random alloy.", "The distances are means over each shared site's 6 nearest atoms in the structure that is given, and leave out any bond that the cell has formed since.", "Rh is spread evenly over 2 kinds of site, though real atoms may prefer one.", "The formation energy is relative to fcc Rh, V's fitted energy and O₂'s fitted energy."], "caution": "Some of these results are doubtful; see the notes after them.", "values": {"band_gap_eV": 0.78, "mixing_energy_meV_per_atom": 2.7, "interaction_parameter_eV_per_shared_site": 0.043, "formation_energy_eV_per_atom": -2.104, "net_spin_moment_μB_per_atom": 0.25, "mean_sizes_of_spin_moments_in_atomic_spheres_μB": {"Rh": 0.25, "V": 0.71}, "density_g_per_cm3": 5.3, "volume_Å3_per_atom": 10.01, "volume_above_vegards_law_percent": 0.2, "mean_lengths_of_the_given_structures_bonds_Å": {"V–O": 1.93, "Rh–O": 1.98}}, "structure": {"cell": {"a": 6.343, "b": 2.987, "c": 6.343}, "sites": [[{"V": 0.75, "Rh": 0.25}, "2e", 0.25, 0, 0.246], [{"V": 0.75, "Rh": 0.25}, "2f", 0.25, 0.5, 0.7463], ["O", "2e", 0.25, 0, 0.5495], ["O", "2e", 0.25, 0, 0.9491], ["O", "4j", 0.0504, 0.5, 0.2496]], "relaxed_in": "r²SCAN+U", "starting_structure": "one between the relaxed VO2 and RhO2, both begun in the structure of VO2, which is a calculated one from the Materials Project"}, "ground_state": {"method": "r²SCAN+U", "program": "dft", "energy_above_hull_meV_per_atom": 21}, "notes_on_the_results": {"notes": ["The cell didn't keep the structure that is given, since the atoms of one kind of site moved 0.17 Å together, so its values are those of a distorted form.", "Among measured and predicted phases the hull is of RhVO4 (Cmcm) and VO2 (P2_1/c), and lies 18 meV per atom below the end members in this structure, from which the mixing energy is taken.", "The cell's spins were started in the ferromagnetic order that was found for VO2, with its ions' orbitals filled as in the end members. Another cell, which was started in RhO2's order, gave a mixing energy of 3.6 meV per atom, at x = 0.25. No other start was tried, so a lower state may exist, and a real alloy's spins may be disordered. The mixing energy is taken from each end member's own lowest state, which for RhO2 is antiferromagnetic.", "A U can give moments to a compound with one d electron that really has none, as it does the metal SrVO₃, and VO₂, whose ions really pair. An end member here has similarly small moments, so the alloy's values may share that doubt.", "The structure is the supercell's average, in VO2's symmetry, and the atoms lie up to 0.20 Å from its sites. A learned potential took the relaxation's first steps, and DFT finished it.", "Another structure of this formula, one built by analogy with a form of CoV₃O₈, in space group Cm, lies 29 meV per atom above the crystal."]}, "run_times": {"this_property": ["r²SCAN+U single point, 22 runs: from 5 s (6 atoms, 300 k-points, light settings) to 25 s (24 atoms, 100 k-points, spin-polarised, light settings) on 4 vCPUs (AMD EPYC), summing to 4.5 min.", "r²SCAN+U single point, 9 runs (spin-polarised): from 6 s (24 atoms, 80 k-points, light settings) to 7.6 min (48 atoms, 210 k-points) on 16 vCPUs (AMD EPYC), summing to 15 min.", "r²SCAN+U search for the lowest filling of the orbitals, 2 runs (spin-polarised, light settings): 15 s (6 atoms, 54 k-points) and 23 s (24 atoms, 18 k-points) on 4 vCPUs (AMD EPYC).", "r²SCAN+U relaxation, 3 runs (6 atoms): from 10 s (300 k-points, 8 steps) to 14 s (648 k-points, 5 steps) on 4 vCPUs (AMD EPYC), summing to 38 s.", "r²SCAN+U relaxation, 5 runs (spin-polarised): from 14 s (12 atoms, 160 k-points, 6 steps) to 11 min (48 atoms, 84 k-points, 5 steps) on 16 vCPUs (AMD EPYC), summing to 19 min.", "r²SCAN+U single point with band energies, 5 runs (spin-polarised): from 9 s (12 atoms, 330 k-points, bands at 34 k-points) to 10 min (48 atoms, 210 k-points, bands at 178 k-points) on 16 vCPUs (AMD EPYC), summing to 26 min.", "r²SCAN+U single point with band energies (12 atoms, 330 k-points, bands at 7 k-points, spin-polarised): 27 s on 4 vCPUs (AMD EPYC).", "The learned potential PET-MAD, first guess at the structure, which DFT may not use (24 atoms): 21 s on 4 vCPUs (AMD EPYC).", "r²SCAN single point, 3 runs (24 atoms): from 15 s (112 k-points, light settings) to 21 s (40 k-points, spin-polarised) on 4 vCPUs (AMD EPYC), summing to 56 s.", "r²SCAN single point, 35 runs (spin-polarised): from 8 s (24 atoms, 128 k-points, light settings) to 49 s (48 atoms, 81 k-points, light settings) on 16 vCPUs (AMD EPYC), summing to 12 min.", "r²SCAN relaxation, 9 runs (24 atoms): from 13 s (72 k-points, spin-polarised, 2 steps) to 48 s (360 k-points, spin-polarised, 5 steps) on 16 vCPUs (AMD EPYC), summing to 4.0 min.", "r²SCAN single point with band energies (24 atoms, 360 k-points, bands at 187 k-points, spin-polarised): 57 s on 16 vCPUs (AMD EPYC).", "The learned potential PET-OMat, relaxations of the shaken end members, with the choice of their supercell (48 atoms): 28 s on 4 vCPUs (AMD EPYC).", "icet and the learned potential PET-OMat, search for a special quasirandom structure, and its relaxation to start DFT from (48 atoms): 30 s on 4 vCPUs (Intel Xeon).", "r²SCAN+U relaxation, unconverged, 7 runs (48 atoms, 84 k-points, spin-polarised, 6 steps): 8.6 to 21 min each on 16 vCPUs (AMD EPYC), summing to 1.7 h.", "HSE06 single point with band energies, 2 runs (48 atoms, 16 k-points, spin-polarised): 5.0 min (bands at 6 k-points) and 5.3 min (bands at 8 k-points) on 32 vCPUs (AMD EPYC).", "PBEsol+U single point, 6 runs (48 atoms, 9 k-points, spin-polarised): 45 to 92 s each on 4 vCPUs (AMD EPYC), summing to 7.3 min.", "PBEsol+U search for the lowest filling of the orbitals (48 atoms, 9 k-points, spin-polarised, light settings): 6.9 min on 16 vCPUs (AMD EPYC).", "HSE06 single point with band energies (48 atoms, 16 k-points, bands at 6 k-points, spin-polarised): 16 min on 32 vCPUs (AMD EPYC).", "Together these used 65 vCPU-hours.", "Its runs, timed or not, include those on its pure end members."]}}